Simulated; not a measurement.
{"formula": "Rb4GeSiO6", "space_group": "Cm", "property": "spin–orbit splittings at the band edges", "method": {"name": "r²SCAN with spin–orbit coupling", "program": "dft", "known_error": "In our tests on 11 semiconductors with no atom heavier than tellurium, r²SCAN's split-off energies were typically 5% under the measured ones (in Carrier and Wei, arXiv:cond-mat/0403409), while its gaps are usually too narrow, and its spin splittings have had only one test against measurement (Sakano et al., arXiv:1205.3005)."}, "notes": ["The bands, and so the gap, were made self-consistent with spin–orbit coupling, with no atom moved.", "Coordinates of k are in the reciprocal axes of the conventional cell.", "The remaining notes are on the crystal's structure and ground state.", "The gap in r²SCAN is typically 20 to 30% too narrow, by our tests."], "structure": {"cell": {"a": 11.541, "b": 6.032, "c": 8.114, "beta": 126.86}, "sites": [["Rb", "2a", 0, 0, 0], ["Rb", "2a", 0.1215, 0, 0.6754], ["Rb", "2a", 0.3706, 0, 0.5427], ["Rb", "2a", 0.7478, 0, 0.1281], ["Ge", "2a", 0.6764, 0, 0.5173], ["Si", "2a", 0.4374, 0, 0.1519], ["O", "2a", 0.2846, 0, 0.114], ["O", "2a", 0.437, 0, 0.9548], ["O", "2a", 0.6742, 0, 0.7263], ["O", "2a", 0.839, 0, 0.5544], ["O", "4b", 0.0483, 0.2949, 0.3225]], "relaxed_in": "r²SCAN", "starting_structure": "a calculated one from the Open Quantum Materials Database"}, "values": {"r²SCAN_gap_without_the_coupling_eV": 4.09, "r²SCAN_gap_with_the_coupling_eV": 4.1, "valence_top_at": "near k = (0.96, 0.04, −0.37)", "conduction_bottom_at": "Γ", "valence_spin_splitting_meV": 1, "valence_spin_splitting_coefficient_α_eV_Å": "under 0.05", "conduction_spin_splitting_meV": 0, "conduction_spin_splitting_coefficient_α_eV_Å": "under 0.05"}, "ground_state": {"method": "r²SCAN", "program": "dft", "energy_above_hull_meV_per_atom": 16, "magnetic_order": "none"}, "notes_on_the_results": {"notes": ["Without the coupling, neither edge is a threefold level that lies clear of the other bands, so no split-off energy is given.", "Spins at the valence edge: the band's two branches lie within 1 meV of each other. Near the zone-boundary point k = (1, 0, −0.5) they have no splitting that is linear in k, or one with a coefficient under 0.05 eV Å. The fit gives about 0.010, which is too small to be resolved here.", "Spins at the conduction edge: the band's two branches lie within 1 meV of each other. Near Γ they have no splitting that is linear in k, or one with a coefficient under 0.05 eV Å.", "The remaining notes are on the crystal's structure and ground state.", "The crystal's relaxation began in space group P1 with 12 atoms in the primitive cell, and ended within 0.03 Å of the higher symmetry of space group Cm."]}, "run_times": {"this_property": ["r²SCAN+SOC single point with band energies (12 atoms, 48 k-points, with a search for the band edges over many further k-points): 87 s on 16 vCPUs (Intel Xeon)."]}}